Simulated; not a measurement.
{"formula": "Ag2W2O7", "space_group": "P-1", "property": "point defect", "of": {"defect": "W vacancy", "site": ["W", "2i", 0.2321, 0.2465, 0.7239]}, "method": {"name": "r²SCAN supercell at one k-point, searched from several starting structures in PBEsol, relaxed in VASP, given its energies by single points in our DFT code, corrected for its size, and set against HSE06's band edges", "program": "VASP 6.6.1 for the supercells' structures, with our DFT code for their energies, our DFT code for the band edges and the permittivity, our DFT code for the search for higher spins, and pydefect 0.10.1 for the correction", "known_error": "This sort of defect wasn't checked systematically, but donors' levels deeper than 0.1 eV were 0.4 eV from measured ones on average, and anion vacancies' 0.6 eV; formation energies were 0.5 eV off for Schottky and Frenkel pairs, nearly all in halides, and a like calculation of neutral oxygen vacancies was 0.8 eV off. All those tests but the oxygen vacancies' had VASP's energies for the supercells, and not our DFT code's. For those energies the cells weren't relaxed again in our DFT code, which would usually change the energies only slightly."}, "notes": ["Charges from +2 to −6 were calculated, in a supercell of 88 atoms whose images lie 10.1 Å apart. There, at one mean-value k-point, away from Γ, VASP relaxed 65 defect structures with PBEsol, and then, with r²SCAN, the best at each charge that the defect held. A relaxation stops, often at its first step in the second functional, once it is predicted to gain under 4 meV more in the first or 8 meV in the second, and that gain is counted. One that runs out of steps may have up to 50 meV left. The size correction (after Kumagai and Oba) uses a static permittivity of 10 to 21 by axis.", "The remaining notes are on the crystal's structure and ground state.", "r²SCAN puts Cu's and Ag's filled d levels too high, so such a compound's gap is typically 0.8 to 1.5 eV too narrow, and can close."], "caution": "Some of these results are doubtful; see the notes after them.", "structure": {"cell": {"a": 6.014, "b": 7.084, "c": 7.605, "alpha": 72.55, "beta": 85.53, "gamma": 76.52}, "sites": [["Ag", "2i", 0.2212, 0.2132, 0.2452], ["Ag", "2i", 0.2237, 0.835, 0.539], ["W", "2i", 0.2321, 0.2465, 0.7239], ["W", "2i", 0.2254, 0.7906, 0.046], ["O", "2i", 0.0733, 0.7865, 0.2954], ["O", "2i", 0.1075, 0.1426, 1.0018], ["O", "2i", 0.1654, 0.5052, 0.6983], ["O", "2i", 0.2771, 0.5361, 0.0686], ["O", "2i", 0.2987, 0.9016, 0.8046], ["O", "2i", 0.3424, 0.2271, 0.5051], ["O", "2i", 0.482, 0.816, 0.1536]], "relaxed_in": "r²SCAN", "starting_structure": "a measured one from the Crystallography Open Database"}, "values": {"host_band_gap_eV": 2.86, "stable_charges": null, "transition_levels": [{"charges": "0/-1", "above_valence_band_eV": null, "below_conduction_band_eV": null}, {"charges": "-1/-2", "above_valence_band_eV": 0.74, "below_conduction_band_eV": 2.12}, {"charges": "-2/-4", "above_valence_band_eV": null, "below_conduction_band_eV": null}, {"charges": "-4/-5", "above_valence_band_eV": null, "below_conduction_band_eV": null}, {"charges": "-5/-6", "above_valence_band_eV": null, "below_conduction_band_eV": null}], "formation_energy_with_fermi_level_at_valence_band_top_eV": {"0": null, "-1": 5.4, "-2": 6.14, "-3": 8.74, "-4": null, "-5": 13.9, "-6": null}, "formation_energy_with_fermi_level_in_mid_gap_eV": 3.28, "growth_for_these_energies": {"chemical_potentials_from_elements_at_0_K_eV": {"W": -7.16}, "in_equilibrium_with": ["elemental Ag", "solid WO₃ from the Materials Project"]}, "unpaired_electrons": {"0": null, "-1": 1, "-2": 2, "-4": 2, "-5": 1, "-6": null}}, "ground_state": {"method": "r²SCAN", "program": "our DFT code", "energy_above_hull_meV_per_atom": 0, "magnetic_order": "none"}, "notes_on_the_results": {"notes": ["Aligned by the mean electrostatic potential, HSE06's valence-band top lies 0.75 eV below r²SCAN's, and its conduction-band bottom 0.37 eV above r²SCAN's, whose gap is 1.74 eV with the supercell's settings. These values leave out spin–orbit coupling, which narrows the ground state's gap by 0.03 eV. Unless it is said below, a deep level stays put while those edges move, so its depth changes by that edge's shift.", "The formation energies and levels are from single points in our DFT code with r²SCAN, at the same k-point, on the structures that VASP relaxed: the perfect cell's and the defect's at charges of 0, −1, −2, −3, −4, −5 and −6, and also as the trapped hole distorts it. The elements' energies are our DFT code's too, as the chemical potentials are. The structures, the spins, the orbitals that decide which states count and the relaxation that follows a capture are VASP's. So are r²SCAN's own gap and band edges above.", "At a charge of −6, one O atom nearby moves 2.8 Å away from the site, and then has 1 W at 1.98 Å, 3 Ag at 2.16 to 2.23 Å and 1 O at 2.40 Å. At a charge of −5, with one unpaired electron and 46% of the atoms' spin on one O, one O atom nearby moves 2.8 Å away from the site, and then has 1 W at 2.00 Å, 3 Ag at 2.16 to 2.20 Å and 2 O at 2.37 to 2.41 Å. At a charge of −2, with two unpaired electrons and 86% of the atoms' spin on two O, one O atom nearby moves 1.5 Å, and then has 1 O at 1.25 Å. At a charge of −1, with one unpaired electron and 78% of the atoms' spin on two O, one O atom nearby moves 1.8 Å, into the empty site, and then has 2 O at 1.30 to 1.49 Å. At a charge of 0, one O atom nearby moves 2.5 Å, into the empty site, and then has 2 O at 1.36 to 1.43 Å, while one other O atom moves 1.5 Å.", "By these energies the crystal can't form from O₂ at 1000 K and 1 bar (−1.10 eV for O), so the growth that needs the least of that gas is taken, whether or not it is the best.", "Where a closed shell's last filled and first empty orbitals lay close in energy and were at least partly localised, our DFT code relaxed it in r²SCAN both without spin and as a triplet. For the charge of 0, where they lay 0.32 eV apart, the triplet puts a hole into the valence band, and so isn't counted as a state of the defect; its total energy is 0.09 eV lower than the closed shell's. With the true, wider gap the defect might hold such a triplet, so the spin at 0 is unsure in r²SCAN. For the charge of −4, where they lay 0.08 eV apart, the triplet was then relaxed in VASP too, and there it lies 0.46 eV lower than the closed shell, and so takes its place. No state with opposed spins and no net moment was sought.", "At a charge of −1 the defect can capture an electron from the conduction-band bottom, which frees 2.12 eV. Its luminescence isn't settled, since with the atoms held the charge of −2 didn't stay on the defect, so these numbers are only for information. The atoms then move, by 8.9 amu^½ Å in mass-weighted distance, and give 2.24 eV to phonons, which is more than that, so it gives off no light. Of that relaxation, 0.08 eV is the correction for the cell's size, mostly for the ions' polarisation beyond it. The motion and its forces are only those within the cell. By the forces that set off that motion, the phonons' mean energy is 9 meV, and so the Huang–Rhys factor is 257. The two states' parabolas cross 0.00 eV up, which is the classical barrier to capture without light. Any error in HSE06's gap passes into these energies.", "At a charge of −2 and −4 at least one starting structure didn't settle, or rearranged the whole cell, and is left out. It didn't settle on every site, so a lower one may have been missed. At a charge of −4 or above, the vacancy's holes can bond the anions around it in many ways. So further starting structures brought those anions together, or moved one towards the empty site. The most promising new structures, if any, were also relaxed in r²SCAN, and count where it finds them clearly lower. A still lower one isn't ruled out. At a charge of −6 the correction for the cell's size is 4.5 eV. It takes the charge as a point, and hasn't been tested here at so high a charge, so what rests on that state is less sure than usual.", "This method gives each carrier all of its band edge's move from r²SCAN to HSE06, or none of it, though a carrier may really take a part. Carriers that several atoms near the defect share are given none, which may leave the calculated state too low at a charge of 0, −1, −2, −4 and −5. So the energy at a charge of 0 or −4 turns on that, and isn't settled. That leaves the list of stable charges and the levels (0/−1) and (−2/−5) unsettled.", "The state at a charge of −4 came out unstable beside a stable one with an odd electron, from whose structure it wasn't started. So a lower form or spin of it may have been missed, and its energy and levels aren't settled.", "These numbers aren't settled, and are only for information. With the Fermi level at the valence-band top, the formation energy came out at 4.75 eV at a charge of 0 and 11.64 eV at −4.", "With the Fermi level near enough to the conduction-band bottom its energy is below zero, so it would form until it had pushed the Fermi level back.", "The size correction reaches 4.5 eV, so the energy at a charge of −3, −4, −5 and −6 is less sure. Its structure at a charge of −4 isn't described here, and may differ by bonds that are broken or made. Each charge's spin was chosen at a k-point that splits degenerate levels, and in PBEsol unless another came close there or a triplet was run as above, so a higher one may be the true one. Only the nearest neighbours are listed, so longer bonds may be left out. In such a compound of W, HSE06's gap may be too wide as well as too narrow, and the levels' depths err with it. The edges' error also passes into the formation energies of charged states, and of those with a shallow or localised carrier.", "Separate calculations, on this crystal or similar ones, suggest that, at a charge of −6, the vacancy may have a lower structure than this search found, in which an atom of another element has left its own site for the empty one. So the values that this is estimated to change most aren't given, and others may be off by some tenths of an eV. The other values and notes are for the structures that were found, which may persist behind a barrier that wasn't calculated.", "The remaining notes are on the crystal's structure and ground state.", "The crystal's relaxation moved far from the starting structure."]}, "run_times": {"this_property": ["Our DFT code, r²SCAN single point, 10 runs: from 13 s (22 atoms, 36 k-points) to 3.1 min (87 atoms, 1 k-point, spin-polarised, charged cell) on 4 vCPUs (Intel Xeon), summing to 15 min.", "Our DFT code, HSE06 single point with band energies (22 atoms, 36 k-points, bands at 1 k-point): 2.8 min on 16 vCPUs (AMD EPYC).", "Our DFT code, r²SCAN single point with band energies (22 atoms, 72 k-points, bands at 4 k-points): 19 s on 4 vCPUs (AMD EPYC 9R45).", "Our DFT code, r²SCAN DFPT Γ-point phonons, permittivity and Born charges with their ground state (22 atoms, 60 k-points, further k-points of its own for the field's response): 10 s on one H100 GPU.", "pydefect, finite-size charge corrections, 82 runs: 2 to 10 s each on 4 vCPUs, summing to 4.5 min.", "Our DFT code, r²SCAN relaxation of a supercell's atoms, to compare its spins, 4 runs (87 atoms, 1 k-point): from 3.5 min (7 steps) to 14 min (spin-polarised, 12 steps) on 4 vCPUs (Intel Xeon), summing to 28 min.", "Our DFT code, r²SCAN single point with band energies (22 atoms, 72 k-points, bands at 14 k-points): 66 s on 4 vCPUs (Intel Xeon).", "Its runs, timed or not, include those on the perfect crystal, and any on an element, but not those behind its hull of competing phases."]}}